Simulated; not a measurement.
{"formula": "Nb5Pd4P4", "space_group": "I4/m", "property": "electric field gradients and quadrupole couplings", "method": {"name": "r²SCAN", "program": "dft", "known_error": "In our tests on 74 crystals, 83 quadrupole couplings of various elements lay typically 10% from the measured ones, and within 25% four times in five, though small ones can be far off."}, "notes": ["The gradients are for atoms at rest. Vzz is the tensor's principal value of largest size. A coupling is the size of eQVzz/h, for the isotope's tabulated quadrupole moment Q (Stone, IAEA, INDC(NDS)-0833, 2021). A site's number counts its element's sites in the structure's order."], "caution": "Some of these results are doubtful; see the notes after them.", "structure": {"cell": {"a": 10.383, "c": 3.623}, "sites": [["Nb", "2a", 0, 0, 0], ["Nb", "8h", 0.3125, 0.3778, 0], ["Pd", "8h", 0.1155, 0.5955, 0], ["P", "8h", 0.0594, 0.2437, 0]], "relaxed_in": "r²SCAN", "starting_structure": "a measured one from the Crystallography Open Database"}, "values": {"sites": {"Nb1": {"Vzz_1e21_V_per_m2": -3.27, "asymmetry": 0.0, "Vzz_axis": "along c", "isotope": "93Nb", "quadrupole_coupling_size_MHz": 25.3, "highest_NQR_line_MHz": 4.22}, "Nb2": {"Vzz_1e21_V_per_m2": -0.66, "asymmetry": 0.9, "Vzz_axis": "at right angles to c", "isotope": "93Nb", "quadrupole_coupling_size_MHz": 5.13, "highest_NQR_line_MHz": 0.795}, "Pd": {"Vzz_1e21_V_per_m2": null}, "P": {"Vzz_1e21_V_per_m2": 1.35, "asymmetry": 0.78}}}, "ground_state": {"method": "r²SCAN", "program": "dft", "energy_above_hull_meV_per_atom": 18, "magnetic_order": "none"}, "notes_on_the_results": {"notes": ["In 10²¹ V/m², Vzz comes out as −2.46 (asymmetry 0.03) at Pd. That isn't given as a value, since it's what is left of large parts that cancel, on which our codes have disagreed.", "By Löwdin's projections, Nb1's d orbitals hold 4.35 electrons, and dxy + dx²−y² − (dxz + dyz)/2 − dz² is −0.03, with z along the axis of Vzz; Nb2's d orbitals hold 4.38 electrons, and dxy + dx²−y² − (dxz + dyz)/2 − dz² is −0.03, with z along the axis of Vzz. These counts move charge from anions to cations, so they compare only between sites with like neighbours, and to about 0.03 electron. A positive imbalance makes Vzz more positive, but uneven p orbitals, which aren't counted, often outweigh it.", "At P, a coarser mesh of k-points may change the gradient by up to a quarter, or by 0.04 × 10²¹ V/m² where it is small.", "Where the asymmetry is near 1, Vzz's sign and axis say little."]}, "run_times": {"this_property": ["r²SCAN single point with electric field gradients, 2 runs (13 atoms): 9 s (648 k-points) and 12 s (1,029 k-points) on 16 vCPUs (AMD EPYC).", "r²SCAN single point (13 atoms, 648 k-points): 11 s on 16 vCPUs (AMD EPYC).", "Together these used 8.5 vCPU-minutes."]}}